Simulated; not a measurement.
{"material": "amorphous SiO₂/largely crystalline HfO₂ with an oxide layer of 75% Tb and 25% Ca", "family": "dipole layers between amorphous silica and largely crystalline hafnia", "design": {"dopant": "Tb", "codopant": "Ca", "share": 25}, "added_cations_1e14_per_cm2": {"Ca": 1.81, "Tb": 5.44}, "method": "Learned potentials made this structure. NEP89 quenched the two films, and PET-MAD relaxed them, and then, with every mass set to 25 u, melted the middle of the stack at 5000 K, held it at 3200 K for 4.5 ps, cooled it to 1400 K in 9 ps and then to 100 K, and relaxed it. r²SCAN in our DFT code at 500 eV (PAW, Γ point, dipole correction) then relaxed it for up to 12 steps, towards 0.12 eV/Å. Atoms tagged 0 stayed where the potentials put them, and those tagged 2 moved as one body. The undoped stacks' and crystalline oxides' values were calculated beforehand in our DFT code, with the same PAW files. A threshold shift is the vacuum step of a blank, which is the same stack with a layer of HfO₂, less this stack's. The learned potential is poor for open 4f shells, so it melted Y in place of Tb, and only the DFT relaxation tells the two apart. There Tb is trivalent, with its 4f electrons held in the core, so their levels are left out of the gap.", "check_against_measurements": "This method missed its check: for six elements, differences between mean shifts were 0.32 V off, where 0.25 was allowed and predicting no change gives 0.44. That supports a large change's direction, and not its size. The other quantities are unchecked. No measured shift was compared for Ca. No measured shift was compared for Tb.", "limits": "There is no silicon channel, gate metal or fixed charge, and the layer was put at the interface by hand. The potentials have no explicit long-range electrostatics. PET-MAD's energies favour large dipoles more than r²SCAN's do, so it probably exaggerates differences between layers. The slab's free faces can set its gap. The melt's height is fixed by an assumed volume for each oxide, which the added thickness mostly repeats.", "note": "This is one small glass. Its step scatters from glass to glass by 0.6 to 1.2 V, depending on the layer, so only the mean of many is a prediction. A state's shares are as our DFT code divides it among the atoms, and another division would give other shares.", "caution": "Some of these results are doubtful; see the notes after them.", "zero_of_the_shifts": "The blank only adds HfO₂ to HfO₂, which should shift nothing, yet its vacuum step lies 0.26 ± 0.05 V from that of the stack with no layer, for an unknown cause. So the zero of these shifts is unsure by about that much, and those from the blank were mostly more negative than the measured ones.", "threshold_shift_of_all_cells_V": {"mean": -0.544, "standard_error": 0.074, "cells": 127, "mean_from_the_stack_with_no_layer": -0.282}, "r2SCAN": {"vacuum_step_hafnia_less_silica_eV": -1.458, "slab_gap_eV": 3.703, "highest_filled_state_shares": {"O": 0.95, "Si": 0.0, "Hf": 0.03, "Tb": 0.01, "Ca": 0.0}, "lowest_empty_state_shares": {"O": 0.44, "Si": 0.0, "Hf": 0.55, "Tb": 0.0, "Ca": 0.0}, "threshold_shift_V": -0.367, "largest_force_left_eV_per_angstrom": 0.175, "dopants": {"Ca": {"effective_coordination_number": 5.31, "oxygen_bond_angstrom": 2.411, "share_of_its_oxygens_on_Si": 0.09, "share_of_its_oxygens_on_Hf": 1.0}, "Tb": {"effective_coordination_number": 5.7, "oxygen_bond_angstrom": 2.299, "share_of_its_oxygens_on_Si": 0.42, "share_of_its_oxygens_on_Hf": 0.69}}, "Si_O_Si_bridges": 42, "oxygens_on_one_Si": 12, "O_O_bonds": 0}, "structure_from_the_learned_potentials": {"cell_angstrom": [10.5, 10.5, 29.0], "elements": "O Si O O O O O O Si Si O O O Si O O O Si O O Si O O O Si Si O Si Si Si Si O O O O O O Si Si O Si O Si O O O O O Si Si O O O Si O O O Si O O Si O Si O O Si Si O O O O O Hf O O O Hf O O O O O O O O O Hf O Hf O O O O O O O Hf O O O O O Hf O Hf O O O Hf O Hf Hf Hf O O O Hf O Hf Hf O O O Hf Hf O Hf O Hf O O Hf O O O Hf O Hf Hf Hf O Hf O O Tb O Tb Tb O O O Tb O O Tb O Tb Ca O O O O Ca", "tags": "1100001100011111010100011011000110001000100101011100010010010101011010002121112222112222121221221112211112122222121211112112212221221111121221111111111111111111111", "positions_angstrom": [[8.461, 2.497, 11.476], [0.769, 1.189, 9.517], [7.84, 9.416, 5.874], [8.157, 5.403, 7.664], [1.144, 0.239, 6.121], [3.814, 4.537, 5.862], [6.247, 9.067, 11.753], [7.06, 0.925, 9.788], [5.002, 1.686, 6.397], [2.759, 5.348, 6.824], [5.724, 2.92, 5.651], [4.376, 1.785, 13.713], [4.664, 10.457, 9.961], [4.783, 9.329, 11.156], [8.07, 6.018, 12.313], [5.427, 6.663, 12.741], [7.448, 3.324, 9.172], [9.379, 5.465, 11.586], [1.737, 1.59, 8.243], [4.073, 7.921, 10.82], [8.158, 5.497, 6.036], [0.932, 2.723, 5.923], [3.029, 6.828, 6.243], [9.222, 5.081, 10.021], [10.158, 8.189, 11.805], [9.995, 9.21, 8.927], [9.705, 8.605, 10.353], [10.032, 2.669, 11.789], [6.322, 9.556, 6.44], [4.019, 7.942, 6.858], [8.679, 4.283, 8.714], [5.117, 5.63, 10.272], [0.053, 6.614, 11.776], [1.177, 5.092, 6.723], [6.14, 9.698, 8.058], [0.122, 8.522, 5.878], [3.649, 9.929, 12.254], [4.744, 5.787, 8.721], [5.435, 4.437, 6.105], [9.903, 0.354, 8.976], [4.379, 6.465, 11.516], [5.652, 0.36, 5.78], [0.051, 3.935, 6.501], [5.668, 3.86, 13.797], [9.838, 3.474, 7.896], [5.962, 2.513, 11.522], [8.956, 8.503, 7.914], [1.601, 0.333, 10.696], [2.028, 10.206, 12.136], [7.224, 2.365, 10.483], [4.578, 7.365, 8.295], [5.369, 8.294, 6.027], [9.338, 4.465, 5.547], [6.961, 0.094, 14.845], [8.583, 6.984, 5.636], [2.973, 9.179, 6.768], [0.299, 2.49, 10.354], [1.333, 9.26, 6.725], [5.412, 1.902, 7.942], [10.178, 4.232, 12.315], [9.041, 8.372, 6.292], [6.015, 0.302, 16.205], [1.845, 1.586, 6.624], [9.054, 8.608, 12.891], [5.596, 4.886, 7.668], [5.77, 2.379, 13.136], [5.768, 0.533, 8.914], [3.397, 1.702, 6.214], [1.08, 8.838, 12.293], [3.217, 5.222, 8.407], [0.969, 8.95, 8.282], [6.674, 5.241, 5.407], [6.511, 8.012, 23.167], [7.392, 6.924, 15.107], [10.467, 6.273, 23.54], [9.033, 6.35, 19.97], [7.051, 7.672, 13.115], [9.198, 3.556, 19.498], [2.409, 9.769, 23.588], [5.214, 9.76, 23.537], [2.728, 4.514, 21.764], [0.008, 4.525, 21.577], [3.427, 9.401, 19.94], [6.449, 6.556, 19.381], [2.41, 6.263, 23.581], [7.984, 1.015, 21.776], [6.51, 1.012, 23.164], [7.656, 9.765, 23.593], [7.676, 4.841, 19.319], [0.015, 1.016, 21.58], [0.272, 8.352, 16.698], [10.46, 2.776, 23.531], [2.734, 1.014, 21.772], [2.389, 7.891, 14.91], [5.265, 8.006, 21.579], [7.986, 8.019, 21.783], [9.571, 6.62, 16.503], [0.844, 2.484, 17.453], [5.964, 3.083, 16.195], [5.257, 4.511, 21.571], [2.404, 2.768, 23.582], [4.389, 7.691, 17.384], [4.75, 7.918, 19.345], [9.383, 9.465, 19.856], [9.606, 3.387, 17.388], [0.016, 8.03, 21.588], [0.178, 5.287, 17.446], [7.98, 4.52, 21.77], [3.848, 6.263, 22.054], [7.651, 2.765, 23.582], [9.098, 6.269, 22.067], [1.26, 4.517, 23.16], [2.371, 8.133, 16.862], [5.263, 1.008, 21.576], [3.024, 1.873, 15.9], [5.213, 6.256, 23.532], [7.953, 8.064, 19.486], [8.386, 8.038, 17.553], [1.341, 8.984, 19.969], [4.069, 3.496, 15.248], [5.209, 2.764, 23.529], [8.33, 9.942, 15.405], [1.17, 10.488, 18.725], [1.266, 8.019, 23.17], [1.261, 1.018, 23.165], [0.29, 0.432, 15.841], [3.85, 9.764, 22.059], [7.656, 6.262, 23.591], [9.094, 2.769, 22.057], [3.827, 6.103, 19.865], [10.466, 9.777, 23.551], [3.844, 2.765, 22.053], [2.749, 3.243, 19.359], [3.902, 4.608, 16.963], [6.144, 3.544, 18.998], [2.517, 1.341, 17.85], [10.288, 6.729, 14.703], [6.506, 4.513, 23.159], [6.254, 1.86, 17.611], [9.102, 9.769, 22.071], [2.734, 8.017, 21.775], [4.26, 4.343, 18.845], [9.476, 3.458, 15.426], [8.319, 1.665, 17.65], [3.767, 10.45, 14.727], [2.947, 9.981, 16.78], [9.661, 10.368, 17.531], [0.842, 2.29, 14.855], [8.103, 5.047, 17.368], [6.931, 1.356, 13.813], [6.043, 9.269, 14.364], [0.094, 9.224, 14.575], [6.325, 9.106, 18.857], [10.496, 1.718, 12.94], [6.43, 8.338, 16.5], [4.435, 1.553, 18.316], [1.651, 6.014, 13.639], [7.462, 4.516, 14.985], [1.652, 7.524, 18.82], [2.313, 4.136, 14.507], [1.842, 0.232, 13.671], [3.028, 5.846, 12.06], [0.982, 4.923, 19.524]]}, "structure_after_r2SCAN": {"cell_angstrom": [10.5, 10.5, 29.0], "elements": "O Si O O O O O O Si Si O O O Si O O O Si O O Si O O O Si Si O Si Si Si Si O O O O O O Si Si O Si O Si O O O O O Si Si O O O Si O O O Si O O Si O Si O O Si Si O O O O O Hf O O O Hf O O O O O O O O O Hf O Hf O O O O O O O Hf O O O O O Hf O Hf O O O Hf O Hf Hf Hf O O O Hf O Hf Hf O O O Hf Hf O Hf O Hf O O Hf O O O Hf O Hf Hf Hf O Hf O O Tb O Tb Tb O O O Tb O O Tb O Tb Ca O O O O Ca", "tags": "1100001100011111010100011011000110001000100101011100010010010101011010002121112222112222121221221112211112122222121211112112212221221111121221111111111111111111111", "positions_angstrom": [[8.356, 2.488, 11.467], [0.764, 1.182, 9.496], [7.84, 9.416, 5.874], [8.157, 5.403, 7.664], [1.144, 0.239, 6.121], [3.814, 4.537, 5.862], [6.276, 9.111, 11.599], [6.974, 0.939, 9.842], [5.002, 1.686, 6.397], [2.759, 5.348, 6.824], [5.724, 2.92, 5.651], [4.246, 2.104, 13.535], [4.589, 10.46, 9.885], [4.786, 9.335, 11.067], [8.103, 6.063, 12.309], [5.424, 6.784, 12.7], [7.448, 3.324, 9.172], [9.409, 5.461, 11.602], [1.737, 1.59, 8.243], [4.043, 7.94, 10.778], [8.158, 5.497, 6.036], [0.932, 2.723, 5.923], [3.029, 6.828, 6.243], [9.238, 5.059, 10.038], [10.186, 8.212, 11.819], [9.995, 9.21, 8.927], [9.734, 8.607, 10.358], [9.908, 2.61, 11.788], [6.322, 9.556, 6.44], [4.019, 7.942, 6.858], [8.679, 4.283, 8.714], [5.189, 5.668, 10.25], [0.074, 6.631, 11.767], [1.177, 5.092, 6.723], [6.14, 9.698, 8.058], [0.122, 8.522, 5.878], [3.702, 9.956, 12.205], [4.744, 5.787, 8.721], [5.435, 4.437, 6.105], [9.903, 0.354, 8.976], [4.402, 6.484, 11.468], [5.652, 0.36, 5.78], [0.051, 3.935, 6.501], [5.625, 4.155, 13.704], [9.838, 3.474, 7.896], [5.847, 2.754, 11.398], [8.956, 8.503, 7.914], [1.637, 0.297, 10.595], [2.098, 10.238, 12.032], [7.128, 2.41, 10.462], [4.578, 7.365, 8.295], [5.369, 8.294, 6.027], [9.338, 4.465, 5.547], [6.916, 0.42, 14.697], [8.583, 6.984, 5.636], [2.973, 9.179, 6.768], [0.262, 2.421, 10.414], [1.333, 9.26, 6.725], [5.412, 1.902, 7.942], [10.131, 4.161, 12.327], [9.041, 8.372, 6.292], [5.983, 0.56, 16.055], [1.845, 1.586, 6.624], [9.074, 8.705, 12.862], [5.596, 4.886, 7.668], [5.642, 2.692, 13.014], [5.739, 0.536, 8.898], [3.397, 1.702, 6.214], [1.1, 8.912, 12.297], [3.217, 5.222, 8.407], [0.969, 8.95, 8.282], [6.674, 5.241, 5.407], [6.33, 8.628, 22.893], [7.409, 7.165, 14.986], [10.286, 6.889, 23.266], [8.823, 6.89, 19.721], [7.073, 7.788, 13.012], [9.074, 3.934, 19.403], [2.228, 10.385, 23.313], [5.033, 10.377, 23.262], [2.546, 5.13, 21.489], [-0.173, 5.141, 21.303], [3.246, 9.955, 19.637], [6.225, 6.911, 18.964], [2.228, 6.879, 23.307], [7.802, 1.631, 21.502], [6.328, 1.628, 22.889], [7.474, 10.382, 23.319], [7.664, 5.292, 19.064], [-0.167, 1.632, 21.306], [0.182, 8.773, 16.148], [10.278, 3.392, 23.257], [2.552, 1.63, 21.498], [2.654, 8.145, 14.679], [5.083, 8.622, 21.304], [7.805, 8.635, 21.508], [9.55, 6.926, 16.288], [0.994, 3.113, 17.763], [5.968, 3.327, 16.086], [5.076, 5.127, 21.296], [2.222, 3.384, 23.308], [4.236, 8.134, 17.159], [4.552, 8.499, 19.087], [9.094, 10.021, 19.585], [9.63, 3.684, 17.33], [-0.165, 8.646, 21.313], [0.1, 5.677, 17.401], [7.799, 5.136, 21.496], [3.666, 6.879, 21.78], [7.469, 3.381, 23.308], [8.917, 6.885, 21.792], [1.078, 5.134, 22.886], [2.221, 8.466, 16.542], [5.082, 1.624, 21.301], [2.908, 2.276, 15.671], [5.031, 6.873, 23.258], [7.786, 8.56, 19.242], [8.331, 8.486, 17.329], [1.217, 9.394, 19.712], [4.084, 3.863, 15.239], [5.027, 3.38, 23.255], [8.39, 10.502, 15.163], [0.956, 10.853, 18.473], [1.084, 8.635, 22.896], [1.079, 1.634, 22.891], [0.381, 1.129, 15.872], [3.668, 10.38, 21.785], [7.474, 6.878, 23.317], [8.912, 3.385, 21.783], [3.632, 6.759, 19.673], [10.284, 10.393, 23.277], [3.663, 3.381, 21.778], [3.259, 3.775, 19.603], [3.986, 4.971, 16.948], [6.18, 3.904, 18.834], [2.356, 1.587, 17.511], [10.317, 6.523, 14.6], [6.324, 5.129, 22.884], [6.151, 2.164, 17.563], [8.921, 10.385, 21.797], [2.553, 8.633, 21.501], [4.479, 5.029, 18.848], [9.532, 3.698, 15.373], [8.262, 2.026, 17.53], [3.81, 10.722, 14.547], [2.752, 10.306, 16.451], [9.489, 10.684, 17.327], [0.884, 2.864, 14.578], [8.109, 5.343, 17.128], [6.8, 1.66, 13.661], [6.134, 9.519, 14.209], [-0.091, 10.142, 14.274], [6.178, 9.57, 18.577], [10.236, 1.648, 13.006], [6.302, 8.571, 16.331], [4.266, 1.755, 17.996], [1.79, 6.436, 13.541], [7.535, 4.715, 14.836], [1.474, 8.002, 18.491], [2.385, 4.59, 14.482], [1.887, 0.507, 13.44], [3.056, 5.804, 11.916], [1.165, 4.958, 19.335]]}, "notes_on_the_results": {"known_limit": "Where our DFT code holds a lanthanide's 4f shell in the core, it uses pslibrary's PAW files with an added f projector. That projector was set by agreement with VASP, so a repeat in VASP isn't wholly independent. "}, "run_times": ["melt and quench of 2 cells with the learned potential PET-MAD, 64 runs (163 atoms): 2,043 to 5,479 s each on 4 vCPUs (AMD EPYC, Intel Xeon).", "r²SCAN relaxation in our DFT code, 127 runs (163 atoms): 131 to 1,026 s each on 16 vCPUs (AMD EPYC, Intel Xeon).", "HSE06 single point in our DFT code, 4 runs (163 atoms): 568 to 912 s each on 16 vCPUs (AMD EPYC, Intel Xeon)."]}